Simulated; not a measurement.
{"formula": "Hf3Co2NiGa3", "space_group": "P-62m", "property": "electric field gradients and quadrupole couplings", "method": {"name": "r²SCAN", "program": "our DFT code", "known_error": "In our tests on 74 crystals, none a known magnet or with a U, 83 quadrupole couplings lay typically 10% from the measured ones, but small ones can be far off, and in four salts with nearly degenerate d orbitals Fe's Mössbauer splittings were mostly 1.6 to 3 times too large."}, "notes": ["The gradients are for atoms at rest. Vzz is the tensor's principal value of largest size. A coupling is the size of eQVzz/h, for the isotope's tabulated quadrupole moment Q (Stone, IAEA, INDC(NDS)-0833, 2021).", "Spin–orbit coupling is left out, which can move the gradients at and beside Hf. In our tests it moved some heavy elements' by next to nothing, and Bi's in Bi₂Se₃ by over half.", "The gradient at Ni is less sure than the known error says. In our repeats of gradients over 0.3 × 10²¹ V/m² that passed our other checks, our DFT code's and VASP's sizes differed by over a quarter at 17 of 48 sites of Ni and 12 of 44 of Ir, against 4% of all others.", "The gradients are those of the magnetic state, whose order, uneven filling of the orbitals or slight distortion can give a site a gradient or an asymmetry that the structure's symmetry forbids. Where it makes a site's atoms differ, the largest is given. An NQR line leaves out the hyperfine field of that order, which would split it.", "The remaining notes are on the crystal's structure and ground state.", "r²SCAN can give a metal moments that are too large, or that the real one lacks, and can choose the wrong order."], "caution": "Some of these results are doubtful; see the notes after them.", "structure": {"cell": {"a": 6.939, "c": 3.248}, "sites": [["Hf", "3f", 0.4014, 0, 0], ["Co", "2d", "1/3", "2/3", 0.5], ["Ni", "1a", 0, 0, 0], ["Ga", "3g", 0.736, 0, 0.5]], "relaxed_in": "r²SCAN", "starting_structure": "a calculated one from the Open Quantum Materials Database"}, "values": {"sites": {"Hf": {"Vzz_1e21_V_per_m2": 13.1, "asymmetry": 0.21, "isotope": "177Hf", "quadrupole_coupling_size_MHz": 1066, "highest_NQR_line_MHz": 227}, "Co": {"Vzz_1e21_V_per_m2": 9.06, "asymmetry": 0.0, "isotope": "59Co", "quadrupole_coupling_size_MHz": 92.0, "highest_NQR_line_MHz": 19.7}, "Ni": {"Vzz_1e21_V_per_m2": 4.24, "asymmetry": 0.0, "isotope": "61Ni", "quadrupole_coupling_size_MHz": 16.6, "highest_NQR_line_MHz": 8.31}, "Ga": {"Vzz_1e21_V_per_m2": 4.44, "asymmetry": 0.7, "Vzz_axis": "along c", "isotope": "69Ga", "quadrupole_coupling_size_MHz": 18.4, "highest_NQR_line_MHz": 9.9}}}, "ground_state": {"method": "r²SCAN", "program": "our DFT code", "energy_above_hull_meV_per_atom": 0, "magnetic_order": "antiferromagnetic"}, "notes_on_the_results": {"notes": ["By Löwdin's projections, Ga's p orbital along the axis of Vzz holds 0.80 electrons, and the two across it 0.90 each on average. These counts move charge from anions to cations, so they compare only between sites with like neighbours, and to about 0.03 electron. In our tests an imbalance of under 0.2 electron followed the gradient poorly.", "At Hf, Co and Ni, a coarser mesh of k-points may change the gradient by up to a quarter, or by 0.04 × 10²¹ V/m² where it is small."]}, "run_times": {"this_property": ["Our DFT code, r²SCAN single point with electric field gradients, 2 runs (9 atoms, spin-polarised): 1.9 min (1,620 k-points) and 3.9 min (3,600 k-points) on 16 vCPUs (AMD EPYC).", "Our DFT code, r²SCAN single point (9 atoms, 735 k-points, spin-polarised): 58 s on 16 vCPUs (AMD EPYC).", "Together these used 1.8 vCPU-hours."]}}